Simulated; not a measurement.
{"series": "Ni–C pairs in conductors", "what_changes": "the host", "about": "These values are gathered from the members' own records, and the series may have further members that aren't given here. A pair of members is compared in the methods that have both. The methods disagree on it if two put it in opposite orders, each by more than any stated margin, and it's otherwise too close to tell if one is within that margin. Signs are counted likewise. A percentage is null where the mean size is within the margin. Agreement between methods doesn't show that they're right.", "quantities": [{"quantity": "the greatest binding energy among the forms calculated, positive where the two attract, in eV", "methods_and_checks": ["Plane-wave PAW DFT in VASP 6.6.1, at 0 K and with no zero-point energy, in one periodic supercell of the ideal crystal. The learned potential PET-MAD proposed starts, and r²SCAN relaxed them. PBEsol and RPBE are single points on those structures, scaled to each one's own volume, and might themselves prefer others. All three share r²SCAN's corrections for a denser k-mesh and for elastic images. Against five measured pairs of substitutional metals in Cu and Ag, r²SCAN's mean error is 0.03 eV (29%), and it missed our mark on their differences, so close members may be out of order. It binds six measured pairs with interstitial guests in Nb and Ta 8 to 80% too weakly, which met our mark for two interstitials, and missed it for an interstitial with a substitutional guest. Compounds haven't been checked. In three tests in Al and Cu, a larger cell moved r²SCAN's values by 0.001 to 0.08 eV (2 to 60%)."], "members": [{"member": "Cu, with Ni (in place of Cu) and C (between the sites)", "note": "r²SCAN's are 1.78 Å apart. Its own record lists doubts.", "r²SCAN": 0.527, "PBEsol": 0.508, "RPBE": 0.489}, {"member": "Mo, with Ni (in place of Mo) and C (between the sites)", "note": "r²SCAN's are 1.83 Å apart. Its own record lists doubts.", "r²SCAN": 1.166, "PBEsol": 1.162, "RPBE": 0.972}], "agreement": {"margin": 0.02, "all methods": {"on_each_member's_sign": {"agree": 2, "disagree": 0}, "on_each_pair's_order": {"agree": 1, "disagree": 0}}, "PBEsol against r²SCAN": {"on_each_member's_sign": {"agree": 2, "disagree": 0}, "on_each_pair's_order": {"agree": 1, "disagree": 0}, "mean_difference": -0.0115, "mean_absolute_difference_as_percent_of_the_mean_size": 1.4, "mean_absolute_difference_in_changes_between_members_as_percent_of_their_mean_size": 2.3}, "RPBE against r²SCAN": {"on_each_member's_sign": {"agree": 2, "disagree": 0}, "on_each_pair's_order": {"agree": 1, "disagree": 0}, "mean_difference": -0.116, "mean_absolute_difference_as_percent_of_the_mean_size": 13.7, "mean_absolute_difference_in_changes_between_members_as_percent_of_their_mean_size": 24.4}}}, {"quantity": "the binding energy of the closest form calculated (r²SCAN's lowest of any within 0.15 Å of the least distance), positive where the two attract, in eV", "methods_and_checks": ["Plane-wave PAW DFT in VASP 6.6.1, at 0 K and with no zero-point energy, in one periodic supercell of the ideal crystal. The learned potential PET-MAD proposed starts, and r²SCAN relaxed them. PBEsol and RPBE are single points on those structures, scaled to each one's own volume, and might themselves prefer others. All three share r²SCAN's corrections for a denser k-mesh and for elastic images. Against five measured pairs of substitutional metals in Cu and Ag, r²SCAN's mean error is 0.03 eV (29%), and it missed our mark on their differences, so close members may be out of order. It binds six measured pairs with interstitial guests in Nb and Ta 8 to 80% too weakly, which met our mark for two interstitials, and missed it for an interstitial with a substitutional guest. Compounds haven't been checked. In three tests in Al and Cu, a larger cell moved r²SCAN's values by 0.001 to 0.08 eV (2 to 60%)."], "members": [{"member": "Cu, with Ni (in place of Cu) and C (between the sites)", "note": "r²SCAN's are 1.78 Å apart. Its own record lists doubts.", "r²SCAN": 0.527, "PBEsol": 0.508, "RPBE": 0.489}, {"member": "Mo, with Ni (in place of Mo) and C (between the sites)", "note": "r²SCAN's are 1.83 Å apart. Its own record lists doubts.", "r²SCAN": 1.166, "PBEsol": 1.162, "RPBE": 0.972}], "agreement": {"margin": 0.02, "all methods": {"on_each_member's_sign": {"agree": 2, "disagree": 0}, "on_each_pair's_order": {"agree": 1, "disagree": 0}}, "PBEsol against r²SCAN": {"on_each_member's_sign": {"agree": 2, "disagree": 0}, "on_each_pair's_order": {"agree": 1, "disagree": 0}, "mean_difference": -0.0115, "mean_absolute_difference_as_percent_of_the_mean_size": 1.4, "mean_absolute_difference_in_changes_between_members_as_percent_of_their_mean_size": 2.3}, "RPBE against r²SCAN": {"on_each_member's_sign": {"agree": 2, "disagree": 0}, "on_each_pair's_order": {"agree": 1, "disagree": 0}, "mean_difference": -0.116, "mean_absolute_difference_as_percent_of_the_mean_size": 13.7, "mean_absolute_difference_in_changes_between_members_as_percent_of_their_mean_size": 24.4}}}]}